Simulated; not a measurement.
{"formula": "Zr6SnSb", "space_group": "Amm2", "property": "orbital make-up of the electronic states", "method": {"name": "r²SCAN, with Löwdin's projections of the states", "program": "our DFT code", "known_error": "In our tests on 61 crystals, our DFT code and VASP agreed within 0.05 eV on a centre and 1 point on a share nine times in ten, but another choice of orbitals often changes a share by 10 to 60% of itself, and typically moves a centre by 0.1 eV, or by 0.3 for an early metal's d and 0.7 for a metal's p."}, "notes": ["Our DFT code projects the states on free atoms' orbitals, made orthogonal by Löwdin's method, and our own script averages over energy, so counts and shares are approximate.", "A shell's centre is the mean energy of the middle 80% of its filled states, over all its element's atoms, and its marks are the means around their 10% and 90% points. Its count includes its share of the bonds, so a formally empty shell has one too.", "Energies are from the Fermi level, and states are counted down to −17 eV. A shell may have gaps between its marks, so its centre is a mean and needn't be a level. Weight in a distant band can pull a mark far out, and the centre too.", "Densities of states are of both spins, and are converged to about 5%, except beside narrow peaks and in dips. Those at the Fermi level are averaged over about 0.1 eV, so beside a steep edge they take in its tail.", "The rest of the states lies in shells that aren't named, such as most elements' outer s, or in no orbital, as between the atoms. Most metals' empty p shells aren't projected on, so their neighbours' counts and shares take in part of that weight.", "These states are calculated without spin–orbit coupling, which would split Sb 5p and Sn 5p."], "structure": {"cell": {"a": 5.156, "b": 6.719, "c": 10.27}, "sites": [["Zr", "2a", 0, 0, 0], ["Zr", "2b", 0.5, 0, 0.2601], ["Zr", "4d", 0, 0.227, 0.7288], ["Zr", "4e", 0.5, 0.2282, 0.5316], ["Sn", "2a", 0, 0, 0.4617], ["Sb", "2b", 0.5, 0, 0.7981]], "relaxed_in": "r²SCAN", "starting_structure": "a calculated one from the Alexandria database"}, "values": {"filled_shells": {"Zr 4d": {"electrons_per_atom": 3.2, "centre_eV": -1.43, "lower_mark_eV": -4.0, "upper_mark_eV": -0.3}, "Sn 5s": {"electrons_per_atom": 1.3, "centre_eV": -8.12, "lower_mark_eV": -8.3, "upper_mark_eV": -6.1}, "Sn 5p": {"electrons_per_atom": 3.1, "centre_eV": -2.86, "lower_mark_eV": -4.5, "upper_mark_eV": -1.0}, "Sb 5s": {"electrons_per_atom": 1.5, "centre_eV": -10.38, "lower_mark_eV": -10.6, "upper_mark_eV": -8.5}, "Sb 5p": {"electrons_per_atom": 3.6, "centre_eV": -3.85, "lower_mark_eV": -4.8, "upper_mark_eV": -1.9}}, "states_at_the_fermi_level_per_eV_per_atom": 0.67, "mean_states_per_eV_per_atom_in_ranges_from_the_fermi_level": {"−1.5 to 0 eV": 1.08, "−0.3 to 0 eV": 0.75, "0 to 0.3 eV": 0.71, "0 to 1.5 eV": 0.78}, "shares_at_the_fermi_level_percent": {"Zr 4d": 84, "Sn 5p": 4, "Sb 5p": 3, "the rest": 9}, "states_at_the_fermi_level_per_eV_per_atom_of_its_element": {"Zr 4d": 0.75, "Sn 5s": 0.017, "Sn 5p": 0.22, "Sb 5s": 0.019, "Sb 5p": 0.14}}, "ground_state": {"method": "r²SCAN", "program": "our DFT code", "energy_above_hull_meV_per_atom": 55, "magnetic_order": "none"}, "notes_on_the_results": {"notes": ["Within 1.5 eV of the Fermi level the density of states, per eV and atom and averaged over about 0.1 eV, is highest (1.71) at −0.50 eV. It stays above half of that from −1.13 to −0.23 eV. Within 1.5 eV of the Fermi level it is lowest (0.54) at −1.40 eV."]}, "run_times": {"this_property": ["Our DFT code, r²SCAN single point with density of states (8 atoms, 7×7×7 k-mesh, 1,872-point k-mesh for the density of states): 41 s on 16 vCPUs (AMD EPYC)."]}}